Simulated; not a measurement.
{"formula": "Bi4GeS7", "space_group": "Cm", "property": "relaxed structure and formation energy", "method": {"name": "r²SCAN+rVV10", "program": "dft", "known_error": "On compounds with a large volume per atom in our tests, it missed measured formation enthalpies by 0.06 eV per atom and volumes by 1.7% on average. Its competing phases and elements may have used one too. Put on one zero, their energies agreed within 0.13 meV per atom in nine of ten, but about one magnetic run in fifty ended in another state."}, "notes": ["The values with spin–orbit coupling rest on a further run, with no atom moved. All the others leave it out. In our tests on four compounds of Pb, formation energies lay 0.12 eV per atom below measured enthalpies on average without the coupling, and 0.03 below with it.", "The hull is built from a list of measured and predicted phases of these elements, in the same method. Most of those were relaxed by a learned potential and then loosely by DFT, which in a few left the potential's cell as it was.", "Without spin–orbit coupling, which lowers free atoms of Tl, Pb, Bi and Po, the cohesive energy is too high.", "A label such as Bi1 counts that element's sites, in the structure's order.", "Its two gaps alone don't show whether spin–orbit coupling has inverted the bands.", "Without spin–orbit coupling, the gap in r²SCAN+rVV10 of a compound of Pb, Bi or Po can be far wider than the real one, as it is in PbTe and Bi₂Te₃.", "With spin–orbit coupling a gap in r²SCAN+rVV10 is usually too narrow, unless the bands are inverted, so it needn't be nearer the real one than the gap without."], "caution": "Some of these results are doubtful; see the notes after them.", "values": {"formation_energy_eV_per_atom": -0.379, "energy_above_hull_meV_per_atom": 49, "cohesive_energy_eV_per_atom": 3.36, "band_gap_eV": 1.02, "gap_is_direct": true, "least_direct_gap_eV": 1.02, "density_g_per_cm3": 6.36, "volume_Å3_per_atom": 24.66, "magnetic_order": "none", "formation_energy_with_spin_orbit_eV_per_atom": -0.273, "band_gap_with_spin_orbit_eV": 0.31, "least_direct_gap_with_spin_orbit_eV": 0.43, "dimensions_of_bonding": 3, "is_polar": true, "nearest_neighbours_Å": {"Ge–S": 2.55, "Bi–S": 2.68}, "neighbours": {"Bi1": "6 S at 2.73 to 2.84 Å [BiS₆ octahedron, angles 81 to 102°]", "Bi2": "6 S at 2.70 to 2.98 Å [BiS₆ octahedron, uneven bonds, angles 83 to 95°]", "Bi3": "7 S (5 at 2.68 to 2.86 and 2 at 3.32 Å)", "Bi4": "6 S (3 at 2.72, 2 at 3.00 and 1 at 3.34 Å) [2 more S at 3.49 Å]", "Ge": "6 S at 2.55 to 2.79 Å [GeS₆ octahedron, angles 83 to 98°]", "S1": "1 Ge at 2.55 Å and 3 Bi (2 at 2.72 and 1 at 2.83 Å)", "S2": "3 Bi (1 at 2.70 and 2 at 3.00 Å) and 2 Ge at 2.74 Å", "S3": "3 Bi (1 at 2.68 and 2 at 2.77 Å)", "S4": "3 Bi (1 at 2.72 and 2 at 2.95 Å) and 2 Ge at 2.72 Å", "S5": "5 Bi (2 at 2.84, 2 at 2.86 and 1 at 3.34 Å)", "S6": "4 Bi (2 at 2.71 and 2 at 3.32 Å) and 1 Ge at 2.79 Å", "S7": "4 Bi (1 at 2.73, 2 at 2.78 and 1 at 2.98 Å)"}, "shortest_distances_of_other_pairs_Å": {"Bi–Ge": 3.85, "Bi–Bi": 3.91, "Ge–Ge": 3.95}, "lowest_mixture_of_other_formulas": [{"formula": "Bi2S3", "space_group": "Pnma", "share_of_atoms": 0.833, "formation_energy_eV_per_atom": -0.454, "structure_is_from": "the Materials Project"}, {"formula": "GeS2", "space_group": "I-42d", "share_of_atoms": 0.125, "formation_energy_eV_per_atom": -0.399, "structure_is_from": "the Materials Project"}, {"formula": "Ge", "share_of_atoms": 0.042}], "energy_above_that_mixture_meV_per_atom": 49}, "structure": {"cell": {"a": 12.954, "b": 3.948, "c": 11.982, "beta": 105.05}, "sites": [["Bi", "2a", 0, 0, 0], ["Bi", "2a", 0.1419, 0, 0.426], ["Bi", "2a", 0.3061, 0, 0.1527], ["Bi", "2a", 0.6611, 0, 0.7484], ["Ge", "2a", 0.8962, 0, 0.5712], ["S", "2a", 0.0243, 0, 0.7722], ["S", "2a", 0.2789, 0, 0.6389], ["S", "2a", 0.3456, 0, 0.9436], ["S", "2a", 0.5272, 0, 0.5316], ["S", "2a", 0.662, 0, 0.0276], ["S", "2a", 0.7525, 0, 0.3532], ["S", "2a", 0.9615, 0, 0.2131]], "relaxed_in": "r²SCAN+rVV10", "before_relaxation": {"source": "a calculated one from the Alexandria database", "space_group": "Cm", "cell": {"a": 13.431, "b": 3.942, "c": 11.855, "beta": 102.36}, "sites": [["Bi", "2a", 0, 0, 0], ["Bi", "2a", 0.1135, 0, 0.4439], ["Bi", "2a", 0.3128, 0, 0.1931], ["Bi", "2a", 0.6851, 0, 0.8199], ["Ge", "2a", 0.8635, 0, 0.5558], ["S", "2a", 0.0451, 0, 0.7808], ["S", "2a", 0.266, 0, 0.6348], ["S", "2a", 0.3484, 0, 0.9573], ["S", "2a", 0.5102, 0, 0.5213], ["S", "2a", 0.6592, 0, 0.0463], ["S", "2a", 0.7534, 0, 0.3594], ["S", "2a", 0.958, 0, 0.2231]]}}, "notes_on_the_results": {"notes": ["DFT reaches this structure both by itself and after a learned potential has taken the relaxation's first steps. Its relaxation looked for no distortion of lower symmetry, except any that an order of spins or orbitals brings. A separate calculation of its harmonic phonons, in the same method, gave an imaginary mode. That may mean that the crystal would distort at 0 K. These values are for the structure as given.", "The crystal's relaxation moved far from the starting structure.", "Through its 6 to 7 S, each Bi shares faces with 0 to 2 Bi, edges with 4 to 7 Bi and 0 to 3 Ge, and corners with 2 to 8 Bi and 1 to 2 Ge. Through its 6 S, Ge shares edges with 6 Bi and 2 Ge, and corners with 7 Bi.", "The crystal's strongest bonds, judged by their lengths, formed layers before its relaxation, and now form a three-dimensional network. A bond that joins them, Ge–S, has shortened from 3.21 to 2.55 Å.", "The formation energy is relative to rhombohedral Bi, diamond Ge and orthorhombic S₈.", "Another structure of this formula, one built by analogy with a form of Bi₄GeTe₇, in space group P-3m1, lies 6 meV per atom above the crystal.", "No moments survive from a start with parallel spins.", "The band gap is direct, at the zone-boundary point k = (1, 0, 0). Here k is in the reciprocal axes of the conventional cell."]}, "run_times": {"relaxation_and_ground_state": ["The learned potential PET-MAD, first guess at the structure, which DFT may not use (12 atoms): 18 s on 4 vCPUs (AMD EPYC).", "r²SCAN+rVV10 single point, 3 runs (12 atoms): from 8 s (25 k-points) to 22 s (36 k-points, spin-polarised) on 4 vCPUs (AMD EPYC), summing to 51 s.", "r²SCAN+rVV10 single point (12 atoms, 150 k-points): 7 s on 16 vCPUs (AMD EPYC).", "r²SCAN+rVV10 relaxation, 4 runs (12 atoms): from 11 s (36 k-points, 6 steps) to 51 s (80 k-points, 26 steps) on 16 vCPUs (AMD EPYC), summing to 97 s.", "r²SCAN+rVV10 single point with band energies, 3 runs (12 atoms, 36 k-points): from 6 s (bands at 47 k-points) to 10 s (bands at 100 k-points) on 16 vCPUs (AMD EPYC), summing to 25 s.", "r²SCAN+rVV10+SOC single point with band energies, 2 runs (12 atoms, 25 k-points): 15 s (bands at 11 k-points) and 18 s (with a search for the band edges over many further k-points) on 16 vCPUs (AMD EPYC).", "Together these used 48 vCPU-minutes."]}}